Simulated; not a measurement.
{"formula": "Na4HfO4", "space_group": "P-1", "property": "effective masses", "method": {"name": "r²SCAN without spin–orbit coupling or phonons, as the bare bands' conductivity masses, averaged over each edge's carriers at 300 K", "program": "The DFT code and BoltzTraP2 26.3.1", "known_error": "We have no test on bands as narrow as its holes', whose masses depend strongly on the functional, and whose real carriers often hop as small polarons, while in our tests the electrons' masses of 12 semiconductors were 8% off HSE06's."}, "notes": ["A carrier's mass is the harmonic mean over directions.", "The distance to the next band is the least at one k-point, among the states within 0.1 eV of the edge.", "Coordinates of k are in the reciprocal axes of the conventional cell.", "The remaining notes are on the crystal's structure and ground state.", "The gap in r²SCAN is typically 20 to 30% too narrow, by our tests."], "structure": {"cell": {"a": 5.892, "b": 5.909, "c": 8.804, "alpha": 82.49, "beta": 71.39, "gamma": 68.22}, "sites": [["Na", "2i", 0.0198, 0.2645, 0.439], ["Na", "2i", 0.1112, 0.7176, 0.1947], ["Na", "2i", 0.2589, 0.2385, 0.008], ["Na", "2i", 0.4349, 0.2459, 0.5974], ["Hf", "2i", 0.3397, 0.7202, 0.7649], ["O", "2i", 0.1287, 0.5178, 0.8052], ["O", "2i", 0.2042, 0.984, 0.622], ["O", "2i", 0.3235, 0.4744, 0.3703], ["O", "2i", 0.3478, 0.8375, 0.9592]], "relaxed_in": "r²SCAN", "starting_structure": "a calculated one from the Open Quantum Materials Database"}, "values": {"electron_mass_mₑ": 0.52, "electron_masses_by_direction_mₑ": {"at 21° from [11−1]": 0.49, "at 15° from [1−10]": 0.5, "at 17° from c": 0.58}, "electron_density_of_states_mass_mₑ": 0.51, "effective_density_of_conduction_states_at_300_K_per_cm3": 9.2e+18, "conduction_bottom_at": "Γ", "distance_to_the_next_conduction_band_eV": 1.55, "hole_mass_mₑ": 16, "hole_masses_by_direction_mₑ": {"at 28° from [1−10]": 11, "at 14° from [110]": 15, "at 5° from [01−1]": 30}, "hole_density_of_states_mass_mₑ": 18, "effective_density_of_valence_states_at_300_K_per_cm3": 1.9e+21, "valence_top_at": "near k = (0.46, 0.53, 0.16)", "distance_to_the_next_valence_band_eV": 0.0}, "ground_state": {"method": "r²SCAN", "program": "dft", "energy_above_hull_meV_per_atom": 45, "magnetic_order": "none"}, "run_times": {"this_property": ["r²SCAN single point with band energies, 5 runs (18 atoms, 32 k-points): from 21 s (bands at 303 k-points) to 31 s (bands at 320 k-points) on 16 vCPUs (Intel Xeon), summing to 2.0 min.", "r²SCAN single point with band energies (18 atoms, 32 k-points, bands at 1 k-point): 13 s on 4 vCPUs (Intel Xeon).", "BoltzTraP2, band interpolation and Boltzmann transport (18 atoms, 9 bands, 628 irreducible k-points): 11 s on 4 vCPUs (AMD EPYC).", "Together these used 34 vCPU-minutes."]}}